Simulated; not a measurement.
{"formula": "MnTiF6·6H2O", "space_group": "R-3", "property": "Bader charges", "method": {"name": "r²SCAN+U+rVV10 (U = 1.7 eV on Mn and 1.4 eV on Ti), with Bader's analysis of the density", "program": "our DFT code", "known_error": "In our tests on over 100 crystals, our DFT code's and VASP's mean charges of an element differed by 0.01 e in the median, and by about 0.3 e at most, in perchlorates, where our DFT code's match a calculation with all the electrons."}, "notes": ["A Bader charge is not an oxidation state: in a salt it's usually smaller, and in an alloy it also counts how the atoms share the space.", "Our own script averages the atoms' charges, and gives any maximum of the density on a bond between two like atoms of a non-metal or metalloid to those atoms.", "The remaining notes are on the crystal's structure and ground state.", "In our tests on oxides of divalent Mn or Ni, the gap in r²SCAN with a U was mostly too narrow, by up to 1.8 eV.", "r²SCAN+U+rVV10 can choose the wrong magnetic order, or give one to a crystal that really has none."], "caution": "The crystal's structure or ground state is in some doubt; see the notes after the results.", "values": {"mean_charges_e": {"Mn": 1.63, "Ti": 2.59, "O": -1.26, "H": 0.64, "F": -0.72}, "mean_basin_volumes_Å3": {"Mn": 10.0, "Ti": 6.4, "O": 19.2, "H": 1.9, "F": 16.0}}, "structure": {"cell": {"a": 9.576, "c": 9.806}, "sites": [["Mn", "3a", 0, 0, 0], ["Ti", "3b", 0, 0, 0.5], ["O", "18f", -0.0007, 0.1855, 0.1259], ["H", "18f", -0.0356, 0.1658, 0.2205], ["H", "18f", 0.0376, 0.4587, 0.7835], ["F", "18f", 0.0942, 0.9091, 0.6097]], "relaxed_in": "r²SCAN+U+rVV10 (U = 1.7 eV on Mn and 1.4 eV on Ti)", "starting_structure": "a measured one from the Crystallography Open Database"}, "ground_state": {"method": "r²SCAN+U+rVV10", "program": "our DFT code", "energy_above_hull_meV_per_atom": 0, "magnetic_order": "ferromagnetic", "kind_of_order_is_decided_in_this_method": false}, "notes_on_the_results": {"notes": ["The basins leave out 3% of the cell, where the density is under 0.001 electrons per bohr³.", "The remaining notes are on the crystal's structure and ground state.", "The crystal's relaxation moved far from the starting structure.", "Its volume ends 5% smaller than in the measured structure from which it began. The calculation leaves out thermal and zero-point expansion.", "The magnetic order is undecided, since the lowest states are too close to rank with confidence."]}, "run_times": {"this_property": ["Our DFT code, r²SCAN+U+rVV10 single point with Bader charges (26 atoms, 160 k-points, spin-polarised): 26 s on 16 vCPUs (Intel Xeon)."]}}